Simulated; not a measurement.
{"formula": "RbICl6", "space_group": "C2/c", "property": "refractive index and optical absorption", "method": {"name": "r²SCAN with spin–orbit coupling, by independent particles, with the shift that would give HSE06's gap without the coupling, and without excitons, local fields or phonons", "program": "dft", "known_error": "In our tests it missed 15 measured gaps of compounds of Tl, Pb or Bi by 0.4 eV on average, mostly too low, and eight refractive indices were 4% too high."}, "notes": ["Each transition is smeared by 0.1 eV, which limits how well an onset is placed.", "The onsets share the error of HSE06's gap. In our tests on 150 semiconductors to which it gave 1 to 4 eV, HSE06 missed the measured gap by 0.3 eV on average, and was up to about 1 eV too narrow in ionic ones.", "The remaining notes are on the crystal's structure and ground state.", "The gap of a halide in r²SCAN+rVV10 is typically 25 to 35% too narrow, by our tests.", "With spin–orbit coupling a gap in r²SCAN+rVV10 is usually too narrow, so it needn't be nearer the real one than the gap without."], "caution": "The crystal's structure or ground state is in some doubt; see the notes after the results.", "values": {"refractive_index_at_long_wavelengths": 2.27, "electronic_permittivity": 5.16, "refractive_index_at_589_nm": 2.55, "refractive_index_at_589_nm_by_polarisation": {"along b": 2.51, "at 31° from c": 2.54, "at 42° from a": 2.59}, "birefringence_at_long_wavelengths": 0.045, "birefringence_at_589_nm": 0.077, "abbe_number": null, "onset_of_direct_absorption_at_1_per_μm_eV": 2.73, "onset_above_band_gap_eV": 0.14, "onset_of_direct_absorption_at_10_per_μm_eV": 2.78, "direct_absorption_at_589_nm_per_μm": 0, "efficiency_of_an_ideal_solar_cell_0.5_μm_thick_by_direct_absorption_percent": 7.8}, "structure": {"cell": {"a": 12.099, "b": 6.262, "c": 12.121, "beta": 100.91}, "sites": [["Rb", "4e", 0, 0.0928, 0.25], ["I", "4c", 0.25, 0.25, 0], ["Cl", "8f", 0.0717, 0.3985, 0.8877], ["Cl", "8f", 0.1433, 0.075, 0.5348], ["Cl", "8f", 0.2096, 0.4169, 0.175]], "relaxed_in": "r²SCAN+rVV10", "starting_structure": "a guess, made by putting other elements into another crystal's structure, and relaxing or resizing it with learned potentials"}, "ground_state": {"method": "r²SCAN+rVV10", "program": "dft", "energy_above_hull_meV_per_atom": 0, "magnetic_order": "none"}, "notes_on_the_results": {"notes": ["Every transition is moved up by 0.48 eV, which without the coupling would make the least direct gap 3.03 eV, as in HSE06. The coupling narrows r²SCAN's least direct gap by 0.31 eV, to 2.25 eV, which the shift makes 2.73 eV. It narrows r²SCAN's band gap by 0.29 eV, and the same change turns the 2.87 eV in HSE06 into 2.58 eV.", "Up to 10 eV, the mean ε₂, smoothed by 0.1 eV, has peaks of 5.9 at 3.0 eV, 8.9 at 3.7 eV and 5.9 at 5.4 eV.", "The mean index rises by 0.3963 from 656 to 486 nm, for an Abbe number of 3.9, which doesn't count, since the crystal absorbs at or near those wavelengths.", "Sunlight (AM1.5G) offers 5.2 mA/cm² above the band gap of 2.58 eV, of which a film 500 nm thick on a mirror, with no reflection at its front, absorbs 3.7 by direct transitions. With only the radiative loss of a perfect absorber with that gap, a film's efficiency would be 7.8%.", "Without the coupling, by the same functional and shift, absorption would reach 1 per μm at 3.03 eV, which is 0.16 eV above its band gap of 2.87 eV; the index at 589 nm would be 2.50; the Abbe number would be 5.7; a film's efficiency would be 3.9%.", "The remaining notes are on the crystal's structure and ground state.", "Learned potentials relaxed some other structures of this formula and put them higher, and DFT didn't calculate them, so one may still be lower."]}, "run_times": {"this_property": ["r²SCAN single point (16 atoms, 24 k-points): 18 s on 4 vCPUs (Intel Xeon).", "r²SCAN single point (16 atoms, 80 k-points): 17 s on 16 vCPUs (Intel Xeon).", "r²SCAN single point with band energies (16 atoms, 24 k-points, bands at 64 k-points): 19 s on 16 vCPUs (Intel Xeon).", "r²SCAN single point with band energies (16 atoms, 24 k-points, bands at 18 k-points): 26 s on 4 vCPUs (Intel Xeon).", "HSE06 single point with band energies (16 atoms, 24 k-points, bands at 3 k-points): 46 s on 16 vCPUs (Intel Xeon).", "r²SCAN+SOC single point with band energies (16 atoms, 24 k-points, with a search for the band edges over many further k-points): 21 s on 16 vCPUs (Intel Xeon).", "r²SCAN+SOC single point with independent-particle optics (16 atoms, 81 k-points, 648-point k-mesh for the optics, 296 bands): 10 min on 16 vCPUs (Intel Xeon).", "r²SCAN single point with independent-particle optics (16 atoms, 81 k-points, 648-point k-mesh for the optics, 148 bands): 2.0 min on 16 vCPUs (Intel Xeon).", "r²SCAN single point with independent-particle optics (16 atoms, 50 k-points, 148 bands, k·p interpolation between the k-points): 2.4 min on 4 vCPUs (Intel Xeon).", "Together these used 3.9 vCPU-hours."]}}